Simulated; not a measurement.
{"formula": "Li3FeAl2O6", "space_group": "C2/m", "property": "relaxed structure and formation energy", "method": {"name": "r²SCAN+U (U = 2.5 eV on Fe)", "program": "dft", "known_error": "On oxides and halides with a U in our tests, it missed measured formation enthalpies by 0.03 eV per atom and volumes by 1% on average. Its competing phases and elements may have used any of our builds. Put on one zero, their energies agreed within 0.13 meV per atom in nine of ten, but about one magnetic run in fifty ended in another state."}, "notes": ["A learned potential took the relaxation's first steps, and DFT finished it. No distortion of lower symmetry was looked for, except any that an order of spins or orbitals brings, so the crystal may be unstable against one.", "The hull is built from a list of measured and predicted phases of these elements, in the same method. Most of those were relaxed by a learned potential and then loosely by DFT, which in a few left the potential's cell as it was.", "The energies of the metals with a U, and of O₂, F₂ and Cl₂, each have a shift that is fitted to measured formation enthalpies.", "A label such as Li1 counts that element's sites, in the structure's order.", "The formation energy is relative to bcc Li, Fe's fitted energy, fcc Al and O₂'s fitted energy.", "Our list of phases has no other structure of this formula, so none was compared.", "The relaxed crystal is itself among the listed phases, one from the Materials Project.", "Its gap is called direct or indirect in the zone of the magnetic cell, which is twice as large as the crystal's primitive cell and folds its bands.", "In our tests on oxides, the gap in r²SCAN with a U missed measured ones by 0.5 eV on average, and was about as often too wide as too narrow.", "r²SCAN+U can choose the wrong magnetic order, or give one to a crystal that really has none."], "structure": {"cell": {"a": 4.946, "b": 8.568, "c": 5.034, "beta": 109.13}, "sites": [["Li", "2a", 0, 0, 0], ["Li", "4g", 0, 0.3312, 0], ["Fe", "2d", 0, 0.5, 0.5], ["Al", "4h", 0, 0.1666, 0.5], ["O", "4i", 0.2245, 0, 0.7204], ["O", "8j", 0.2474, 0.3257, 0.7188]], "relaxed_in": "r²SCAN+U (U = 2.5 eV on Fe)", "before_relaxation": {"source": "a calculated one from the Materials Project", "space_group": "C2/m", "cell": {"a": 5.001, "b": 8.659, "c": 5.115, "beta": 109.15}, "sites": [["Li", "2a", 0, 0, 0], ["Li", "4g", 0, 0.3327, 0], ["Fe", "2d", 0, 0.5, 0.5], ["Al", "4h", 0, 0.1667, 0.5], ["O", "4i", 0.2254, 0, 0.7197], ["O", "8j", 0.2471, 0.3262, 0.7176]]}}, "values": {"formation_energy_eV_per_atom": -2.655, "energy_above_hull_meV_per_atom": 22, "band_gap_eV": 2.74, "gap_is_direct": false, "least_direct_gap_eV": 2.76, "density_g_per_cm3": 3.73, "volume_Å3_per_atom": 8.4, "magnetic_order": "antiferromagnetic", "kind_of_order_is_decided_in_this_method": true, "net_moment_μB_per_formula_unit": 0.0, "dimensions_of_bonding": 3, "is_polar": false, "nearest_neighbours_Å": {"Al–O": 1.92, "Fe–O": 2.01, "Li–O": 2.05}, "neighbours": {"Li1": "6 O (2 at 2.06 and 4 at 2.15 Å) [LiO₆ octahedron, angles 83 to 97°]", "Li2": "6 O (2 at 2.05, 2 at 2.15 and 2 at 2.16 Å) [LiO₆ octahedron, angles 83 to 98°]", "Fe": "6 O (4 at 2.01 and 2 at 2.02 Å) [FeO₆ octahedron, angles 84 to 96°]", "Al": "6 O at 1.92 Å [AlO₆ octahedron, angles 84 to 93°]", "O1": "2 Al at 1.92 Å, 1 Fe at 2.02 Å and 3 Li (1 at 2.06 and 2 at 2.16 Å)", "O2": "2 Al at 1.92 Å, 1 Fe at 2.01 Å and 3 Li (1 at 2.05 and 2 at 2.15 Å)"}, "shortest_distances_of_other_pairs_Å": {"Li–Li": 2.84, "Fe–Al": 2.86, "Al–Al": 2.86, "Li–Al": 2.88, "Li–Fe": 2.89}, "lowest_mixture_of_other_formulas": [{"formula": "LiAlO2", "space_group": "R-3m", "share_of_atoms": 0.667, "formation_energy_eV_per_atom": -3.042, "structure_is_from": "the Materials Project"}, {"formula": "LiFeO2", "space_group": "I4_1/amd", "share_of_atoms": 0.333, "formation_energy_eV_per_atom": -1.949, "structure_is_from": "the Materials Project"}], "energy_above_that_mixture_meV_per_atom": 22}, "notes_on_the_results": {"notes": ["The lowest orders that were compared lie within 1 meV per magnetic atom of each other, so in this method the crystal would order only below about 10 K, if at all, unless other pairs of spins couple more strongly.", "Through its 6 O, each Li shares edges with 6 Li, 2 Fe and 4 Al, and corners with 2 Fe and 4 Al. Through its 6 O, Fe shares edges with 6 Li and 6 Al, and corners with 6 Li. Through its 6 O, Al shares edges with 6 Li, 3 Fe and 3 Al, and corners with 6 Li.", "Occupations of the d shells' natural orbitals, out of 1 for each spin, with U = 2.5 eV on Fe: Fe, majority 1.00 × 3, 0.99 × 2 and minority 0.28 × 2, 0.08 × 3."]}, "run_times": {"relaxation_and_ground_state": ["r²SCAN+U single point, 8 runs: from 3 s (12 atoms, 4×4×4 k-mesh, light settings) to 25 s (24 atoms, 256 k-points, spin-polarised) on 4 vCPUs, summing to 77 s.", "r²SCAN+U single point, 4 runs (spin-polarised): from 4 s (24 atoms, 32 k-points, light settings) to 9 s (12 atoms, 8×8×8 k-mesh) on 16 vCPUs, summing to 27 s.", "r²SCAN+U relaxation, 2 runs (12 atoms, 100 k-points, spin-polarised): 16 s (7 steps) and 21 s (5 steps) on 4 vCPUs.", "r²SCAN+U search for the lowest filling of the orbitals (12 atoms, 3×3×3 k-mesh, spin-polarised, light settings): 50 s on 4 vCPUs (Intel Xeon 6975P-C).", "r²SCAN+U single point with band energies (24 atoms, 256 k-points, bands at 119 k-points, spin-polarised): 4 s on one H100 GPU.", "r²SCAN+U single point with band energies (24 atoms, 256 k-points, bands at 45 k-points, spin-polarised): 42 s on 4 vCPUs (Intel Xeon 6975P-C).", "Together these used 21 vCPU-minutes and 4 s of an H100."]}}